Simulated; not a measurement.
{"formula": "BiMn2GaS6", "space_group": "P2_1/m", "property": "magnetic ground state among collinear orders", "method": {"name": "r²SCAN", "program": "dft", "known_error": "On metals of V to Ni other than oxides and halides in our tests, it told rightly whether a magnet has a net moment or is an antiferromagnet in 82 of 96, made strong magnets' net moments 14% too large on average, and gave moments to 13 of 22 that have no magnetic order. Its competing phases and elements may have used any of our builds. Put on one zero, their energies agreed within 0.13 meV per atom in nine of ten, but about one magnetic run in fifty ended in another state."}, "notes": ["The moments are spins alone, and a site's is that within a sphere whose radius is about 0.4 of its atom's shortest bond.", "A label such as Mn1 counts that element's sites, in the structure's order.", "The values with spin–orbit coupling rest on a further run, with no atom moved and the spins started along c. All the others leave it out.", "Plain r²SCAN's moments in the antiferromagnetic metals that we tested were about right where the measured ones are large, but 1 to 2 μB too high where those are about 2 μB or less. Plain r²SCAN also gives moments, small or large, to many metals that have no magnetic order.", "Without a U, r²SCAN can turn an insulating sulfide or selenide with moments into a metal, as r²SCAN did GaV₄S₈ in our tests, though most such metals had no gap in HSE06 either."], "caution": "Some of these results are doubtful; see the notes after them.", "values": {"magnetic_order": "antiferromagnetic", "kind_of_order_is_decided_in_this_method": true, "net_moment_μB_per_formula_unit": 0.0, "site_moments_μB": {"Mn1": [3.93, -3.93], "Mn2": [3.5, -3.5], "S2": [0.04, -0.04], "S3": [0.06, -0.06]}, "with_spin_orbit": {"sizes_of_spin_moments_μB": {"Mn": {"from": 3.5, "to": 3.92}}}, "without_it_on_the_same_k_points": {"sizes_of_spin_moments_μB": {"Mn": {"from": 3.51, "to": 3.92}}}, "list_of_orders": [{"order": "the ground state's order (spins opposed in all of the Mn2–Mn2 pairs at 3.50 Å, none of the Mn1–Mn2 pairs at 4.58 Å, none of the Mn1–Mn1 pairs at 6.14 Å and none at 6.52 Å)", "energy_meV_per_magnetic_atom": -1.1}, {"order": "parallel spins", "energy_meV_per_magnetic_atom": 0}, {"order": "spins opposed in all of the Mn2–Mn2 pairs at 3.50 Å, none of the Mn1–Mn2 pairs at 4.58 Å, all of the Mn1–Mn1 pairs at 6.14 Å and none at 6.52 Å", "energy_meV_per_magnetic_atom": 2.9}]}, "structure": {"cell": {"a": 11.08, "b": 3.717, "c": 11.636, "beta": 115.9}, "sites": [["Bi", "2e", 0.0796, 0.25, 0.3716], ["Mn", "2e", 0.2455, 0.25, 0.77], ["Mn", "2e", 0.4605, 0.25, 0.3652], ["Ga", "2e", 0.6415, 0.25, 0.8948], ["S", "2e", 0.0393, 0.25, 0.8014], ["S", "2e", 0.2677, 0.25, 0.1585], ["S", "2e", 0.4395, 0.25, 0.7125], ["S", "2e", 0.6378, 0.25, 0.5664], ["S", "2e", 0.6451, 0.25, 0.0872], ["S", "2e", 0.8566, 0.25, 0.3963]], "relaxed_in": "r²SCAN", "starting_structure": "a calculated one from the Open Quantum Materials Database"}, "ground_state": {"method": "r²SCAN", "program": "dft", "energy_above_hull_meV_per_atom": 42}, "notes_on_the_results": {"notes": ["By their coarse meshes of k-points, the list's energies can be several meV off.", "Spins are opposed in all of the Mn2–Mn2 pairs at 3.42 Å and in none of the Mn1–Mn1 pairs at 3.72 Å. The spins form (1 0 −1) layers 1.8 to 3.9 Å apart, three up and three down.", "This is the lowest state found from 23 collinear starts. The list's distances and energies, per Mn, are from rougher runs with fewer k-points, on the structure relaxed from parallel spins. With the two compared states relaxed and with the full k-points, this state lies 7.3 meV per Mn below parallel spins. The list leaves out further states, from +5.2 up."]}}